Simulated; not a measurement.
{"formula": "Sr3Co2RhO9", "space_group": "C2", "property": "band gap and magnetic moments under pressure", "method": {"name": "r²SCAN+U (U = 2.3 eV on Co), from cells of slightly less and more volume with the shape and atoms relaxed, at 0 K", "program": "dft", "known_error": "In our tests of r²SCAN on nine mostly stiff crystals without moments, the gap's dE/d ln V was on average 1.0 eV from the measured one and its dE/dP 7 meV per GPa, though a soft crystal's error per GPa can be many times that, and those tests say nothing of a magnet's slopes."}, "notes": ["The remaining notes are on the crystal's structure and ground state.", "r²SCAN+U can choose the wrong magnetic order, or give one to a crystal that really has none.", "With a U, an order of the d orbitals can distort a crystal far more than it really does."], "caution": "Some of these results are doubtful; see the notes after them.", "values": {"gap_slope_with_pressure_meV_per_GPa": 3.2, "gap_slope_with_log_volume_eV": -0.46, "least_direct_gap_slope_with_log_volume_eV": 0.04, "log_moment_slope_with_log_volume": 0.26, "hydrostatic_bulk_modulus_GPa": 142}, "structure": {"cell": {"a": 9.639, "b": 5.5, "c": 6.763, "beta": 90.83}, "sites": [["Sr", "2a", 0, 0, 0], ["Sr", "4c", 0.1657, 0.5013, 0.3299], ["Co", "4c", 0.1666, 0.5015, 0.8488], ["Rh", "2b", 0, 0.0045, 0.5], ["O", "2a", 0, 0.4865, 0], ["O", "4c", 0.0842, 0.7616, 0.6641], ["O", "4c", 0.088, 0.2583, 0.6585], ["O", "4c", 0.1587, 0.0027, 0.3333], ["O", "4c", 0.247, 0.2317, 0.0016]], "relaxed_in": "r²SCAN+U (U = 2.3 eV on Co)", "starting_structure": "a calculated one from the Alexandria database"}, "ground_state": {"method": "r²SCAN+U", "program": "dft", "energy_above_hull_meV_per_atom": 20, "band_gap_eV": 0.27, "magnetic_order": "antiferromagnetic", "kind_of_order_is_decided_in_this_method": false}, "notes_on_the_results": {"notes": ["With 1% less and more volume (steps of 0.01 in ln V), and the shape and atoms relaxed, in the same magnetic order, the pressure changes by +1.46 and −1.37 GPa, which is a bulk modulus of 142 GPa. Each 1% of volume changes a by 0.37%, b by 0.26% and c by 0.37%, and the angles too.", "The r²SCAN+U gap changes by +6 meV when squeezed and by −3 meV when stretched, so dE/d ln V is −0.46 eV and dE/dP is 3.2 meV per GPa. The two sides differ, so that slope is rough.", "The least direct gap changes by −1 meV when squeezed and by 0 meV when stretched, so its dE/d ln V is 0.04 eV and its dE/dP is −0.3 meV per GPa.", "The integral of the spin density's size, which is 0.67 μB per atom, changes by −0.27% when squeezed and by +0.25% when stretched, so d ln m/d ln V is 0.26.", "A slope of under 1 eV in the volume is within the method's error, so even its sign is unsure.", "The remaining notes are on the crystal's structure and ground state.", "The crystal's relaxation began in space group P-3m1 with 15 atoms in the primitive cell, and didn't keep that symmetry.", "The crystal has moments on Rh, which has no U, and in our tests on such compounds so narrow a gap in r²SCAN+U was typically a seventh of HSE06's.", "The ground state leaves out spin–orbit coupling, which is strong on Rh, and can change or remove the moments, and with them the order and any gap."]}, "run_times": {"this_property": ["r²SCAN+U relaxation in a fixed cell, 7 runs (30 atoms, 120 k-points, spin-polarised): from 33 s (1 step) to 4.5 min (6 steps) on 16 vCPUs, summing to 12 min.", "r²SCAN+U single point with band energies, 2 runs (30 atoms, 120 k-points, bands at 106 k-points, spin-polarised): 73 to 97 s each on 16 vCPUs (AMD EPYC).", "Together these used 4.0 vCPU-hours."]}}